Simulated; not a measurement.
{"formula": "Al4GeO8", "space_group": "C2/m", "property": "electronic permittivity and Born charges", "method": {"name": "HSE06 perturbation theory, with the ions held, on the structure from r²SCAN", "program": "dft", "known_error": "In our tests of HSE06 on 19 crystals without moments, the electronic permittivity was typically 2% from the measured one, and at worst 35% too low."}, "notes": ["The indices and the reflectance, at normal incidence, hold well below the gap and above the vibrations, and the polarisability is by Clausius and Mossotti's relation. A single permittivity is a mean over directions, and the single index and the reflectance follow from the mean electronic permittivity. The principal indices are listed lowest first, and the birefringence is their spread.", "Tensors have x along a and y in the plane of a and b, and a Born tensor is that of the atom at its site's listed position, with a row for each direction of the field. An element's sites are numbered in the structure's order.", "The structure's stability wasn't tested in HSE06.", "The remaining notes are on the crystal's structure and ground state.", "The gap in r²SCAN is typically 20 to 30% too narrow, by our tests."], "values": {"electronic_permittivity": 2.98, "refractive_index": 1.73, "principal_refractive_indices": [1.693, 1.73, 1.754], "birefringence": 0.061, "reflectance_below_the_gap": 0.071, "electronic_polarisability_Å3_per_formula_unit": 12.2, "electronic_permittivity_tensor": [[2.87, 0, -0.03], [0, 3.08, 0], [-0.03, 0, 2.99]], "born_charges_e": [{"site": "Al1", "mean": 3.05, "tensor": [[3.05, 0, 0.02], [0, 3.13, 0], [-0.01, 0, 2.96]]}, {"site": "Al2", "mean": 2.75, "tensor": [[2.87, 0, -0.29], [0, 2.7, 0], [-0.11, 0, 2.68]]}, {"site": "Ge", "mean": 3.84, "tensor": [[2.87, 0, 0.23], [0, 4.58, 0], [-0.08, 0, 4.08]]}, {"site": "O1", "mean": -1.88, "tensor": [[-2.29, 0, 0.26], [0, -2.0, 0], [0.16, 0, -1.34]]}, {"site": "O2", "mean": -1.92, "tensor": [[-1.5, 0, -0.43], [0, -2.0, 0], [-0.4, 0, -2.26]]}, {"site": "O3", "mean": -1.99, "tensor": [[-1.94, 0, -0.13], [0, -1.89, 0], [-0.12, 0, -2.15]]}, {"site": "O4", "mean": -1.93, "tensor": [[-1.63, 0, 0.45], [0, -2.23, 0], [0.52, 0, -1.94]]}]}, "structure": {"cell": {"a": 11.729, "b": 2.911, "c": 9.144, "beta": 124.61}, "sites": [["Al", "4i", 0.2395, 0, 0.6357], ["Al", "4i", 0.4622, 0, 0.2855], ["Ge", "2a", 0, 0, 0], ["O", "4i", 0.1073, 0, 0.6901], ["O", "4i", 0.165, 0, 0.2206], ["O", "4i", 0.3558, 0, 0.5402], ["O", "4i", 0.4385, 0, 0.0771]], "relaxed_in": "r²SCAN", "starting_structure": "a calculated one, made by putting other elements into a structure from the Materials Project or the Crystallography Open Database and relaxing it with the learned potential PET-OMat"}, "ground_state": {"method": "r²SCAN", "program": "dft", "energy_above_hull_meV_per_atom": 15, "magnetic_order": "none"}, "run_times": {"this_property": ["HSE06 single point (13 atoms, 20 k-points): 13 s on 16 vCPUs (Intel Xeon).", "HSE06 DFPT permittivity and Born charges with their ground state, 2 runs (13 atoms): 1.7 min (20 k-points) and 4.8 min (108 k-points) on 16 vCPUs (AMD EPYC).", "Together these used 1.8 vCPU-hours."]}}